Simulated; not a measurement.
{"property": "XPS core-level shifts at a defect", "host": "germanium", "formula": "Ge", "space_group": "Fd-3m", "defect": "Re on a site of Ge", "symbol": "Re_Ge(-1)", "charge": -1, "series": ["Core-level shifts of the host's atoms around a guest on a site of Ge in germanium"], "method": "Every value is calculated by DFT, and not measured, in the plane-wave PAW program VASP 6.6.1. The cell has 216 sites, on the measured lattice (at 298 K, doi:10.1107/S0021889875010965), with one mean-value k-point, a cutoff of 410 eV, a finer grid for the density than usual and the PAW files Ge_GW and Re_pv. The Ge that gets a hole has Ge_d_GW instead, whose d shell is in the valence, both with the hole and without, but not in the relaxation or the table of atoms. The start is the lowest state of this charge in an earlier search of many sites, shapes and spins, in r²SCAN and HSE06. Its relaxation is in the meta-GGA r²SCAN, as a closed shell. That state's bonds, charges and core levels are used to choose at most three atoms, within 5.5 Å of the defect. On that structure, r²SCAN, the screened hybrid HSE06 and the GGA PBEsol give each one's binding energy as the difference of two total energies (ΔSCF), without and with a whole core hole. Its electron leaves the cell, the valence electrons relax, and the atoms and the other core electrons are held. The hole has no spin, and there is no spin–orbit coupling. Such an energy holds a constant of the PAW file, so only its shift is given, from a reference in the same supercell. Our own code aligns each cell with the perfect one by its far atoms' core levels, and takes out the potential of a charged defect's images, as Kumagai and Oba's point charges (Phys. Rev. B 89, 195205) in the crystal's calculated static permittivity. Bader charges are from critic2, with the smooth valence density summed in the whole density's basins, so they can differ from all-electron ones. The warm-ups start from neutral atoms' density, which in a charged cell draws a harmless warning from VASP's mixer (BRMIX).", "definitions": "A positive shift is to a higher binding energy. It's that between two peaks of one sample, with one Fermi level, in the limit of few defects. A defect that moves the Fermi level also moves all the peaks together, which isn't counted. A charged defect's own potential is counted, with no screening by free carriers or by a nearby defect of the other sign. The initial-state part is from the Kohn–Sham core level in the ground state, and the screening part is the rest, which is negative where the electrons screen the hole better than at the reference. The final state is the one that an SCF with a closed shell reached, and there are no satellites, widths or intensities. Few atoms lie beside a dilute defect, so a shift doesn't show that its peak could be seen. A small v is a vacancy.", "lab_check": "This method missed its lab check, whose mark was a mean miss of 25%. On 36 shifts of a host's atom with one or two known bonds changed, r²SCAN's mean miss was 0.63 eV, or 56% of the measured shifts' mean size (59% in HSE06 and 52% in PBEsol). Of the 34 that were measured at 0.3 eV or more, it gave 33 the right sign and 1 almost no shift, but it gave the smaller shift of Si–H in silicon the wrong sign. All are lines of O, C, Si, Ge or As, so no metal's line was checked, and none was measured at a lone defect in a bulk crystal. They are of the same bond at a surface, at an interface or in a film, where its strain, screening and charge differ. Our shift was too large in 13 of the 14 where our defect was charged (mostly O–H), and too small in 15 of the 22 where it was neutral. On 6 shifts between two forms of a guest, mostly in heavily doped or implanted samples, r²SCAN's mean miss was 2.55 eV (89%), with every sign right. Most of that miss is from two shifts in SiO₂ between forms of opposite charge, which it made about 2.5 times too large.", "known_error": "In our tests in r²SCAN, a cell about twice as large moved 35 shifts at 16 charged defects by a mean 0.02 eV (1.5% of their mean size) and at most 0.08, and 12 shifts at 6 neutral ones by a mean 0.04 eV (6%) and at most 0.15, at a deep defect in silicon. A cutoff of 600 eV with harder PAW files for the light elements moved 20 shifts by a mean 0.01 eV (0.7%). Like atoms' core levels in the perfect cells differ by up to 0.04 eV, and mostly by under 0.01, so a shift of under 0.1 eV means little. Searching 47 defects again, with three times the random moves, found a state that was over 0.1 eV lower at 5 of their 154 stable charges (3%), all in oxides.", "notes": ["Re's own line isn't given, as this defect is the reference for Re's other forms in this crystal.", "With one k-point, atoms that should be alike beside a deep defect in silicon can differ in their places and shifts, and the most shifted of them is the one given. This host's narrow gap probably gives it the same error."], "lines": [{"line": "Ge 2p", "atom": "Ge5", "which": "the Ge whose bonds the defect changes most, or one of several such, which is on or near a site of its own, 2.4 Å from the nearest part of the defect", "neighbours_in_r²SCAN": "1 Re at 2.39 Å and 3 Ge at 2.46 Å", "Bader_charge_in_r²SCAN_e": 0.03, "against": "the line of Ge in the perfect crystal", "shift_eV": {"r²SCAN": -0.75, "HSE06": -0.75, "PBEsol": -0.7}, "agreement_between_methods": "The three methods agree on the sign. They span 0.05 eV, or 7% of their mean size.", "parts_in_r²SCAN_eV": {"initial_state": -0.74, "screening": -0.01}, "alignment_and_images_included_in_r²SCAN_eV": -0.16, "reference_sites_in_r²SCAN": [{"neighbours": "4 Ge at 2.45 Å", "Bader_charge_e": 0.0}]}], "structure_in_r²SCAN": {"shape": "One Re lies on a 4-fold site of Ge, with 4 Ge at 2.39 Å.", "largest_force_eV_per_Å": 0.02, "primitive_cell_Å": ["0.0000 2.8289 -2.8289", "-2.8285 -2.8288 0.0000", "0.0000 2.8289 2.8289"], "supercell_matrix": [[3, 6, 3], [3, 0, 3], [3, 0, -3]], "nearest_image_Å": 17}, "run_times": ["r²SCAN relaxation in VASP, with core levels and a triplet's single point (216 atoms): 2,470 s on 16 vCPUs (AMD EPYC).", "r²SCAN relaxation of the perfect cell in VASP, with core levels (216 atoms): 403 s on 16 vCPUs (AMD EPYC).", "r²SCAN single point in VASP, and its Bader charges in critic2, 2 runs (216 atoms): 897 to 1,037 s each on 16 vCPUs (AMD EPYC).", "r²SCAN single points without a core hole and with each, in VASP, from a semilocal warm-up, 2 runs (216 atoms): 1,184 to 1,517 s each on 16 vCPUs (AMD EPYC).", "HSE06 single point without a core hole, in VASP, from a semilocal warm-up, 3 runs (216 atoms): 1,335 to 2,029 s each on 16 vCPUs (AMD EPYC, Intel Xeon).", "HSE06 single point with a core hole, in VASP, from a semilocal warm-up, 2 runs (216 atoms): 1,666 to 1,995 s each on 16 vCPUs (AMD EPYC).", "PBEsol single points without a core hole and with each, in VASP, from a semilocal warm-up, 2 runs (216 atoms): 379 to 564 s each on 16 vCPUs (AMD EPYC).", "PBEsol single point without a core hole, in VASP, from a semilocal warm-up (216 atoms): 180 s on 16 vCPUs (AMD EPYC)."]}